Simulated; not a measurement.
{"formula": "MnInF3", "space_group": "Pm-3m", "property": "effective masses", "method": {"name": "r²SCAN+U without spin–orbit coupling or phonons, as the bare bands' conductivity masses, averaged over each edge's carriers at 300 K", "program": "The DFT code and BoltzTraP2 26.3.1"}, "notes": ["The distance to the next band is the least at one k-point, among the states within 0.1 eV of the edge.", "Spin–orbit coupling on its heavy atoms can change the masses markedly.", "The moments are held in their order, which a real crystal may have lost at 300 K. Another order, even of nearly the same energy, can halve or double a heavy mass.", "These masses can depend strongly on the U, and with the same U two codes differed by a quarter in one of our tests. Real carriers in such a crystal may hop as small polarons, which are left out.", "The remaining notes are on the crystal's structure and ground state.", "In our tests on five chlorides and bromides, the gap in r²SCAN with a U was up to 1.5 eV too narrow. We have tested no fluoride, whose gap may be several eV too narrow.", "r²SCAN+U can choose the wrong magnetic order, or give one to a crystal that really has none."], "caution": "Some of these results are doubtful; see the notes after them.", "values": {"electron_mass_mₑ": 0.46, "electron_density_of_states_mass_mₑ": 1.1, "effective_density_of_conduction_states_at_300_K_per_cm3": 2.9e+19, "distance_to_the_next_conduction_band_of_its_spin_eV": 1.12, "hole_mass_mₑ": 12, "hole_density_of_states_mass_mₑ": 37, "effective_density_of_valence_states_at_300_K_per_cm3": 5.7e+21, "distance_to_the_next_valence_band_of_its_spin_eV": 0.0}, "structure": {"cell": {"a": 4.24}, "sites": [["Mn", "1a", 0, 0, 0], ["In", "1b", 0.5, 0.5, 0.5], ["F", "3d", 0.5, 0, 0]], "relaxed_in": "r²SCAN+U (U = 1.7 eV on Mn)", "starting_structure": "a calculated one from the Materials Project"}, "ground_state": {"method": "r²SCAN+U", "program": "dft", "energy_above_hull_meV_per_atom": 60, "magnetic_order": "antiferromagnetic"}, "notes_on_the_results": {"notes": ["Two bands of one spin meet at the valence top, to within 5 meV.", "HSE06 puts a band edge in another valley, so the masses may differ from these.", "The magnetic cell is twice as large as the crystal's primitive cell. That folds the bands, so the next band can be the same one, brought from another wavevector.", "The remaining notes are on the crystal's structure and ground state.", "Another structure of this formula, one from the Materials Project in space group R3m, lies 7 meV per atom below the crystal."], "on_the_method": {"known_error": "We have no test on magnets or on bands as narrow as its holes', whose masses depend strongly on the functional and the U, and whose real carriers often hop as small polarons."}}, "run_times": {"this_property": ["r²SCAN+U single point with band energies, 2 runs (10 atoms, 6×6×6 k-mesh, spin-polarised): 7 s (bands at 1 k-point) and 9 s (bands at 20 k-points) on 4 vCPUs (AMD EPYC).", "r²SCAN+U single point with band energies, 5 runs (10 atoms, 6×6×6 k-mesh, spin-polarised): from 5 s (bands at 108 k-points) to 29 s (bands at 320 k-points) on 16 vCPUs (AMD EPYC), summing to 68 s.", "BoltzTraP2, band interpolation and Boltzmann transport (10 atoms, 10 bands, 404 irreducible k-points): 17 s on 4 vCPUs (AMD EPYC).", "Together these used 20 vCPU-minutes."]}}